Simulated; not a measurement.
{"formula": "Y2Ag3AuAl4", "space_group": "P-4m2", "property": "a calculation that gave no result", "of": {"calculation": "a search for hops in a learned potential", "settings": {"ion": "Al", "by": "vacancy"}}, "method": {"name": "a search for hops in a learned potential, for the crystal as relaxed in r²SCAN", "program": "UPET 0.3.1, and the DFT code"}, "structure": {"cell": {"a": 4.289, "c": 10.717}, "sites": [["Y", "2g", 0, 0.5, 0.2488], ["Ag", "1a", 0, 0, 0], ["Ag", "2g", 0, 0.5, 0.6363], ["Au", "1b", 0.5, 0.5, 0], ["Al", "1c", 0.5, 0.5, 0.5], ["Al", "1d", 0, 0, 0.5], ["Al", "2g", 0, 0.5, 0.8679]], "relaxed_in": "r²SCAN", "starting_structure": "a calculated one from the Alexandria database"}, "ground_state": {"method": "r²SCAN", "program": "dft", "energy_above_hull_meV_per_atom": 66, "magnetic_order": "none"}, "notes_on_the_results": {"notes": ["No barrier is given for Al by vacancies, since the lowest path that was found between Al's own sites needs a hop of 4.29 Å, while Ag's lie 2.48 Å from them, so that a cycle of jumps through those, which isn't tried, may be lower. So DFT had no sound path to calculate. The search ran in the learned potential PET-MAD, in a supercell of 80 atoms that repeats every 12.1 Å, with the crystal's lattice held. The vacancy and its saddles were then relaxed again in a cell of 320 atoms (17.2 Å), whose energies are given. The vacancy is lowest at Al3 (1 atom of Ag has moved 1.4 Å). It is 0.24 eV higher at Al2 and 0.27 eV higher at Al1. Energies are counted from the vacancy's lowest form. The vacancy's lowest hops are one from Al3 to Al3, of 4.29 Å along a, with its saddle at 1.75 eV; one from Al2 to Al1, of 3.03 Å along ⟨110⟩, at 1.89 eV; one from Al3 to Al3, of 4.15 Å along ⟨221⟩, at 2.26 eV; one from Al2 to Al2, of 4.29 Å along a, at 2.79 eV; another from Al3 to Al3, of 4.29 Å along a, at 2.84 eV. Of 11 candidate hops, 9 were followed to a saddle. As the potential relaxes them, without DFT, the hops that it followed to a saddle cross the crystal along a, or along a like direction in a separate row at 1.75 eV, which fails a check and may be far off. That figure doesn't count as a value. Every barrier, place, length and energy here, but the perfect crystal's, comes from structures that the learned potential relaxed and DFT didn't. Within one search, any second potential only recalculates the energies, with no atom moved, and its figures aren't given here."]}, "run_times": {"this_calculation": ["The learned potential PET-MAD, relaxations and nudged elastic bands for a vacancy's hops, then single points of the smaller cell in PET-OMat (79 atoms, at least 9 paths, minima and saddles relaxed again with 319 atoms): 51 min on 16 vCPUs (AMD EPYC)."]}}